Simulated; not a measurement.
{"formula": "Rb3Li2F5", "space_group": "I4/mmm", "property": "electric field gradients and quadrupole couplings", "method": {"name": "r²SCAN", "program": "dft", "known_error": "In our tests on 74 crystals, 83 quadrupole couplings of various elements lay typically 10% from the measured ones, and within 25% four times in five, though small ones can be far off."}, "notes": ["The gradients are for atoms at rest. Vzz is the tensor's principal value of largest size. A coupling is the size of eQVzz/h, for the isotope's tabulated quadrupole moment Q (Stone, IAEA, INDC(NDS)-0833, 2021). A site's number counts its element's sites in the structure's order.", "The remaining notes are on the crystal's structure and ground state.", "The gap of a halide in r²SCAN is typically 25 to 35% too narrow, by our tests."], "structure": {"cell": {"a": 3.912, "c": 21.05}, "sites": [["Rb", "2a", 0, 0, 0], ["Rb", "4e", 0, 0, 0.3644], ["Li", "4e", 0, 0, 0.2226], ["F", "2b", 0, 0, 0.5], ["F", "4d", 0, 0.5, 0.25], ["F", "4e", 0, 0, 0.1339]], "relaxed_in": "r²SCAN", "starting_structure": "a calculated one from the Open Quantum Materials Database"}, "values": {"sites": {"Rb1": {"Vzz_1e21_V_per_m2": 1.63, "asymmetry": 0.0, "isotope": "87Rb", "quadrupole_coupling_size_MHz": 5.25, "highest_NQR_line_MHz": 2.62}, "Rb2": {"Vzz_1e21_V_per_m2": 4.2, "asymmetry": 0.0, "isotope": "87Rb", "quadrupole_coupling_size_MHz": 13.6, "highest_NQR_line_MHz": 6.79}, "Li": {"Vzz_1e21_V_per_m2": 0.039, "asymmetry": 0.0, "Vzz_axis": "along c (towards a neighbouring F)", "isotope": "7Li", "quadrupole_coupling_size_MHz": 0.038, "highest_NQR_line_MHz": 0.019}, "F1": {"Vzz_1e21_V_per_m2": 0.57, "asymmetry": 0.0}, "F2": {"Vzz_1e21_V_per_m2": -0.43, "asymmetry": 0.0}, "F3": {"Vzz_1e21_V_per_m2": 1.2, "asymmetry": 0.0}}}, "ground_state": {"method": "r²SCAN", "program": "dft", "energy_above_hull_meV_per_atom": 11, "magnetic_order": "none"}, "notes_on_the_results": {"notes": ["The remaining notes are on the crystal's structure and ground state.", "The crystal's relaxation began in space group Fmm2 with 10 atoms in the primitive cell, and ended within 0.03 Å of the higher symmetry of space group I4/mmm."]}, "run_times": {"this_property": ["r²SCAN single point with electric field gradients (10 atoms, 256 k-points): 9 s on 4 vCPUs (AMD EPYC)."]}}